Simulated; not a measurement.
{"formula": "Sc4O4Se3", "space_group": "Amm2", "property": "elastic stiffness", "method": {"name": "r²SCAN, from the stresses under small strains with the atoms relaxed, at 0 K", "program": "dft", "known_error": "In our tests of r²SCAN on semiconductors and insulators without moments, the bulk modulus was typically 6% from the measured one (167 crystals), and the shear modulus 4%, mostly too high (57)."}, "caution": "Some of these results are doubtful; see the notes after them.", "values": {"bulk_modulus_GPa": null, "shear_modulus_GPa": null, "young_modulus_GPa": null, "poisson_ratio": null, "elastically_stable": null, "elastic_constants_GPa": null, "density_g_per_cm3": 4.75}, "structure": {"cell": {"a": 8.048, "b": 3.58, "c": 11.667}, "sites": [["Sc", "2a", 0, 0, 0.0093], ["Sc", "2b", 0.5, 0, 0], ["Sc", "4c", 0.2411, 0, 0.3462], ["O", "2a", 0, 0, 0.4236], ["O", "2b", 0.5, 0, 0.4063], ["O", "4c", 0.246, 0, 0.9388], ["Se", "2a", 0, 0, 0.6968], ["Se", "4c", 0.3492, 0, 0.6712]], "relaxed_in": "r²SCAN", "starting_structure": "a calculated one, made by putting other elements into a structure from the Materials Project or the Crystallography Open Database and relaxing it with the learned potential PET-OMat"}, "ground_state": {"method": "r²SCAN", "program": "dft", "energy_above_hull_meV_per_atom": 49, "magnetic_order": "none"}, "notes_on_the_results": {"notes": ["A strain of about 1% moves atoms by up to 0.26 Å, too far for the stresses to be taken as linear in it, so there are no reliable elastic constants. The crystal is very soft along that motion, or unstable. Atoms of the site Se1, counting that element's sites in the structure's order, move furthest, one of them roughly along b, under the strain ε₁ = −1%, ε₄ = −1.5% (x along a and y in the plane of a and b).", "A linear fit to the stresses all the same gives, in GPa, C₁₁ = 232, C₁₂ = 71.9, C₁₃ = 49.6, C₂₂ = 236, C₂₃ = 62.3, C₃₃ = 175, C₄₄ = 1.4, C₅₅ = 4.0, C₆₆ = 70.5 (atoms relaxed under strains of about 1%, x along a and y in the plane of a and b). Hill's mean of those gives a bulk modulus of 111 GPa and a shear modulus of 25.4 GPa. These numbers may be far off, and don't count as results.", "The remaining notes are on the crystal's structure and ground state.", "At its size, the gap in r²SCAN is typically 20 to 40% too narrow, by our tests, and can be under half the real one."]}, "run_times": {"this_property": ["r²SCAN relaxation in a fixed cell for the elastic constants, 4 runs (11 atoms, 324 k-points): from 2.1 min to 7.5 min (both of those: 6 steps) on 4 vCPUs, summing to 18 min.", "r²SCAN relaxation in a fixed cell for the elastic constants (11 atoms, 324 k-points, 5 steps): 80 s on 16 vCPUs (Intel Xeon).", "r²SCAN relaxation in a fixed cell for the elastic constants (11 atoms, 324 k-points, 5 steps): 4 s on one H100 GPU.", "Together these used 93 vCPU-minutes and 4 s of an H100."]}}